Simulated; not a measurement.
{"formula": "K2HfCl2F4", "space_group": "C2/m", "property": "Bader charges", "method": {"name": "r²SCAN, with Bader's analysis of the density", "program": "our DFT code", "known_error": "In our tests on over 100 crystals, our DFT code's and VASP's mean charges of an element differed by 0.01 e in the median, and by about 0.3 e at most, in perchlorates, where our DFT code's match a calculation with all the electrons."}, "notes": ["A Bader charge is not an oxidation state: in a salt it's usually smaller, and in an alloy it also counts how the atoms share the space.", "Our own script averages the atoms' charges, and gives any maximum of the density on a bond between two like atoms of a non-metal or metalloid to those atoms.", "The values leave out spin–orbit coupling.", "The remaining notes are on the crystal's structure and ground state.", "The gap of a halide in r²SCAN is typically 25 to 35% too narrow, by our tests."], "values": {"mean_charges_e": {"K": 0.9, "Hf": 2.79, "Cl": -0.74, "F": -0.78}, "mean_basin_volumes_Å3": {"K": 20.5, "Hf": 10.3, "Cl": 32.8, "F": 16.8}}, "structure": {"cell": {"a": 12.017, "b": 6.043, "c": 5.079, "beta": 94.13}, "sites": [["K", "4i", 0.3648, 0, 0.3545], ["Hf", "2a", 0, 0, 0], ["Cl", "4i", 0.1891, 0, 0.8236], ["F", "8j", 0.0488, 0.2395, 0.2503]], "relaxed_in": "r²SCAN", "starting_structure": "a calculated one from the Alexandria database"}, "ground_state": {"method": "r²SCAN", "program": "our DFT code", "energy_above_hull_meV_per_atom": 44, "magnetic_order": "none"}, "run_times": {"this_property": ["Our DFT code, r²SCAN single point with Bader charges (9 atoms, 192 k-points): 13 s on 4 vCPUs (Intel Xeon)."]}}